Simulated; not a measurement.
{"material": "amorphous Al₇₄Si₁₉P₇ oxide", "family": "silicate glasses and oxynitrides", "design": {"base": "Al", "second": "P", "second_percent": 7, "third": "Si", "third_percent": 19, "fourth": null, "fourth_percent": 0, "nitrogen": 0}, "nominal_atomic_percent": {"Al": 27.77, "O": 62.48, "P": 2.63, "Si": 7.13}, "method": "The learned potential PET-MAD-S 1.6 cooled 6 melts of about 99 atoms (starting temperature 3100 to 3600 K) at 69 to 79 K/ps, with its pressure corrected to DFT's, to 45% of their starting temperature, and then to 300 K in a few ps. r²SCAN+rVV10 then relaxed each glass's atoms and volume at 0 K. Springs kept the hot anions from pairing. So fast a quench leaves more disorder than a real glass has, and the composition may really crystallise or unmix. VASP then calculated the cells in r²SCAN+rVV10 at one k-point, without spin. A cell counts as relaxed if no force is over 0.15 eV/Å. A learned potential proposes how the ions follow a strain or a field, and directions in which it slides are pinned. That can leave one cell's modulus a fifth too high. The moduli are Voigt's averages, an upper bound. Neighbours are counted within 1.32 times the cation's usual distance to its three nearest anions, and their means are over the cations. The mean bond length averages each kind of bond's median. The formation energy is from the elements' crystals and molecules, whose runs had their own cutoff and k-meshes, with no correction. The electrons' responses are plain r²SCAN's. The spectrum is of independent electrons on a finer mesh, with the empty bands raised by HSE06's shift. Tauc's line is fitted where α is 30,000 to 200,000 per cm, and no gap is given where it ends well below the cells' lowest transitions. The index is at 633 nm, from ε∞ in a finite field, with that spectrum's dispersion.", "check_against_measurements": {"summary": "Against measurements on dense films and bulk glasses of oxides and oxynitrides, this method's mean error, and its root-mean-square error in a change, were: density 1% low and 5% (45 cases); Young's modulus 18% low and 21% (29 cases); index 1% high and 3% (34 cases); dielectric constant κ 3% low and 37% (76 cases); Tauc gap 13% low and 23% (31 cases, and 1 with no value). Over amorphous materials of all sorts, they were 1% high and 2% for 50 bond lengths, and 1% high and 13% for 53 coordination numbers. No formation energy or thermal conductivity was compared.", "properties": {"density": {"bar": "met", "least_change_taken_as_resolved": "12%"}, "Young's modulus": {"bar": "missed, with an error in a change of 21% (23% among films), against a bar of 11% and 64% for predicting no change", "least_change_taken_as_resolved": "26%"}, "refractive index": {"bar": "missed, with an error in a change of 4.1% among films, against a bar of 3.5% and 19% for predicting no change", "least_change_taken_as_resolved": "7%"}, "dielectric constant κ": {"bar": "missed, with an error in a change of 37% (45% among films), against a bar of 15% and 90% for predicting no change", "least_change_taken_as_resolved": "57%"}, "Tauc gap": {"bar": "missed, with an error in a change of 23%, against a bar of 9% and 39% for predicting no change", "least_change_taken_as_resolved": "26%"}, "mean bond length": {"bar": "missed, with an error in a change of 2.7% among films, against a bar of 2% and 22% for predicting no change", "least_change_taken_as_resolved": "4%"}, "mean coordination number": {"bar": "missed, with an error in a change of 13% (15% among films), against a bar of 10% and 69% for predicting no change", "least_change_taken_as_resolved": "17%"}}}, "density_g_per_cm3": {"mean": 2.971, "standard_error": 0.045, "cells": 6}, "youngs_modulus_gpa": {"mean": 130.114, "standard_error": 4.704, "cells": 6}, "refractive_index": {"mean": 1.621, "standard_error": 0.011, "cells": 4}, "static_dielectric_constant": {"mean": 6.929, "standard_error": 0.276, "cells": 4}, "tauc_gap_ev": {"mean": 5.949, "standard_error": 0.029, "cells": 4}, "mean_coordination": {"mean": 4.473, "standard_error": 0.036, "cells": 6}, "mean_bond_length_angstrom": {"mean": 1.764, "standard_error": 0.005, "cells": 6}, "formation_energy_ev_per_atom": {"mean": -3.088, "standard_error": 0.006, "cells": 6}, "reuss_lower_bound_on_youngs_modulus_gpa": 116.303, "neighbours": {"Al": {"O": {"number": 4.634, "median_distance_angstrom": 1.813}}, "O": {"Al": {"number": 2.054, "median_distance_angstrom": 1.813}, "P": {"number": 0.173, "median_distance_angstrom": 1.523}, "Si": {"number": 0.457, "median_distance_angstrom": 1.632}}, "P": {"O": {"number": 4.0, "median_distance_angstrom": 1.523}}, "Si": {"O": {"number": 4.024, "median_distance_angstrom": 1.632}}}, "spectrum": {"note": "Near and below the gap it includes the defect states that so fast a quench leaves.", "photon_energy_ev": [4.9, 5.4, 5.9, 6.4, 6.9, 7.4, 7.9, 8.4, 8.9], "epsilon_2": [0.0, 0.004, 0.018, 0.056, 0.13, 0.268, 0.429, 0.622, 0.797]}, "notes_on_the_results": {"remarks": ["HSE06's highest filled and lowest empty levels at Γ, which may be a defect's, lie 5.41, 5.70, 5.65, 5.39 eV apart in the cells. It puts the six levels on each side of the gap 1.16 eV further apart, on average, than r²SCAN does.", "Tauc's line is fitted to the cells' mean r²SCAN spectrum of independent electrons, raised by that much, where α is 30,000 to 200,000 cm⁻¹. α first reaches 10,000 cm⁻¹ at 6.40 eV and 100,000 cm⁻¹ at 8.00 eV.", "The cells' own indices are 1.587, 1.631, 1.635, 1.630, and those cells' mean density is 2.943 g/cm³."]}, "run_times": ["melt and quench on the learned potential PET-MAD-S 1.6 (with VASP's single points, to correct its pressure), 6 runs (98 to 99 atoms): 6,589 to 9,668 s each on 4 vCPUs (AMD EPYC).", "r²SCAN+rVV10 relaxation in VASP, 6 runs (98 to 99 atoms): 128 to 440 s each on 16 vCPUs (AMD EPYC, Intel Xeon).", "r²SCAN response to a field in VASP, 4 runs (98 to 99 atoms): 348 to 1,127 s each on 16 vCPUs (AMD EPYC).", "r²SCAN+rVV10 force constants in VASP, 4 runs (98 to 99 atoms): 327 to 666 s each on 16 vCPUs (AMD EPYC, Intel Xeon).", "r²SCAN+rVV10 elastic constants in VASP, 6 runs (98 to 99 atoms): 443 to 924 s each on 16 vCPUs (AMD EPYC, Intel Xeon).", "HSE06 levels in VASP, 4 runs (98 to 99 atoms): 74 to 84 s each on 16 vCPUs (AMD EPYC, Intel Xeon).", "r²SCAN optical spectrum in VASP, 4 runs (98 to 99 atoms): 362 to 617 s each on 16 vCPUs (AMD EPYC, Intel Xeon)."]}